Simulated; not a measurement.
{"formula": "Cu2Co3PdSe8", "space_group": "R3m", "property": "orbital make-up of the electronic states", "method": {"name": "r²SCAN, with Löwdin's projections of the states", "program": "our DFT code", "known_error": "In our tests on 61 crystals, our DFT code and VASP agreed within 0.05 eV on a centre and 1 point on a share nine times in ten, but another choice of orbitals often changes a share by 10 to 60% of itself, and typically moves a centre by 0.1 eV, or by 0.3 for an early metal's d and 0.7 for a metal's p."}, "notes": ["Our DFT code projects the states on free atoms' orbitals, made orthogonal by Löwdin's method, and our own script averages over energy, so counts and shares are approximate.", "A shell's centre is the mean energy of the middle 80% of its filled states, over all its element's atoms, and its marks are the means around their 10% and 90% points. Its count includes its share of the bonds, so a formally empty shell has one too.", "Energies are from the Fermi level, and states are counted down to −12 eV, or −17 for Se 4p. A shell may have gaps between its marks, so its centre is a mean and needn't be a level. Weight in a distant band can pull a mark far out, and the centre too.", "Densities of states are of both spins, and are converged to about 5%, except beside narrow peaks and in dips. Those at the Fermi level are averaged over about 0.1 eV, so beside a steep edge they take in its tail.", "The rest of the states lies in shells that aren't named, such as most elements' outer s, or in no orbital, as between the atoms. Most metals' empty p shells aren't projected on, so their neighbours' counts and shares take in part of that weight.", "These states are calculated without spin–orbit coupling, which would split Se 4p."], "values": {"filled_shells": {"Cu 3d": {"electrons_per_atom": 9.6, "centre_eV": -3.12, "lower_mark_eV": -4.5, "upper_mark_eV": -1.8}, "Co 3d": {"electrons_per_atom": 7.7, "centre_eV": -1.86, "lower_mark_eV": -4.1, "upper_mark_eV": -0.8}, "Pd 4d": {"electrons_per_atom": 9.1, "centre_eV": -2.98, "lower_mark_eV": -5.1, "upper_mark_eV": -1.2}, "Se 4p": {"electrons_per_atom": 4.4, "centre_eV": -3.83, "lower_mark_eV": -6.1, "upper_mark_eV": -1.0}}, "states_at_the_fermi_level_per_eV_per_atom": 0.52, "mean_states_per_eV_per_atom_in_ranges_from_the_fermi_level": {"−1.5 to 0 eV": 0.94, "−0.3 to 0 eV": 0.55, "0 to 0.3 eV": 0.46, "0 to 1.5 eV": 0.46}, "shares_at_the_fermi_level_percent": {"Se 4p": 56, "Co 3d": 21, "Cu 3d": 9, "Pd 4d": 8, "the rest": 5}, "states_at_the_fermi_level_per_eV_per_atom_of_its_element": {"Cu 3d": 0.34, "Co 3d": 0.5, "Pd 4d": 0.61, "Se 4p": 0.51}}, "structure": {"cell": {"a": 7.051, "c": 17.881}, "sites": [["Cu", "3a", 0, 0, 0], ["Cu", "3a", 0, 0, 0.372], ["Co", "9b", 0.1662, 0.8338, 0.2063], ["Pd", "3a", 0, 0, 0.7455], ["Se", "3a", 0, 0, 0.135], ["Se", "3a", 0, 0, 0.6076], ["Se", "9b", 0.1503, 0.8497, 0.465], ["Se", "9b", 0.1796, 0.8204, 0.9484]], "relaxed_in": "r²SCAN", "starting_structure": "a calculated one from the Alexandria database"}, "ground_state": {"method": "r²SCAN", "program": "our DFT code", "energy_above_hull_meV_per_atom": 57, "magnetic_order": "none"}, "notes_on_the_results": {"notes": ["Within 1.5 eV of the Fermi level the density of states, per eV and atom and averaged over about 0.1 eV, is highest (1.99) at −1.30 eV. It stays above half of that from −1.53 to −0.93 eV, which reaches beyond those 1.5 eV. Within 1.5 eV of the Fermi level it is lowest (0.30) at +0.80 eV."]}, "run_times": {"this_property": ["Our DFT code, r²SCAN single point with density of states (14 atoms, 6×6×6 k-mesh, 12×12×12 k-mesh for the density of states): 99 s on 16 vCPUs (Intel Xeon)."]}}